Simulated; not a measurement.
{"formula": "MnCo3", "space_group": "P4/mmm", "property": "relaxed structure and formation energy", "method": {"name": "r²SCAN", "program": "dft", "known_error": "On magnetic metals in our tests, it missed measured formation enthalpies by 0.08 eV per atom and volumes by 2% on average. Its competing phases and elements may have used any of our builds. Put on one zero, their energies agreed within 0.13 meV per atom in nine of ten, but about one magnetic run in fifty ended in another state."}, "notes": ["A learned potential took the relaxation's first steps, and DFT finished it. No distortion of lower symmetry was looked for, except any that an order of spins or orbitals brings, so the crystal may be unstable against one.", "The hull is built from a list of measured and predicted phases of these elements, in the same method. Most of those were relaxed by a learned potential and then loosely by DFT, which in a few left the potential's cell as it was.", "In our tests the cohesive energies of 22 transition metals missed by 0.4 eV per atom on average, and a compound carries its elements' errors in proportion.", "The states at the Fermi level are averaged over about 0.1 eV.", "A label such as Co1 counts that element's sites, in the structure's order.", "The formation energy is relative to antiferromagnetic δ-Mn (lower in r²SCAN than its usual form) and ferromagnetic fcc Co (lower in r²SCAN than its usual form).", "r²SCAN puts the magnetic metals Cr, Fe and Co too low in energy beside many of their compounds, so one that has been made can seem unstable, most of all where that element is among its competing phases. In our tests, the formation energies of CoSb, Co₂P, Zr₂Co, HfCo₂, FeGe, FeSi and Cr₃Si lay about 0.1 to 0.2 eV per atom above measured ones, but those of Pt's alloys with Cr or Fe (CrPt₃, FePt, FePt₃ and Fe₃Pt) lay about as far below.", "r²SCAN can give a metal moments that are too large, or that the real one lacks, and can choose the wrong order."], "values": {"formation_energy_eV_per_atom": -0.11, "energy_above_hull_meV_per_atom": 3, "cohesive_energy_eV_per_atom": 4.46, "band_gap_eV": 0.0, "states_at_fermi_level_per_eV_per_atom": 0.69, "unenhanced_sommerfeld_coefficient_mJ_per_K2_per_mol_of_atoms": 1.62, "density_g_per_cm3": 8.3, "volume_Å3_per_atom": 11.59, "magnetic_order": "ferromagnetic", "kind_of_order_is_decided_in_this_method": true, "net_moment_μB_per_formula_unit": 9.18, "dimensions_of_bonding": 3, "is_polar": false, "nearest_neighbours_Å": {"Co–Co": 2.42, "Mn–Co": 2.52}, "neighbours": {"Mn": "10 Co (8 at 2.52 and 2 at 2.89 Å) and 4 Mn at 2.83 Å", "Co1": "12 Co (8 at 2.42 and 4 at 2.83 Å) and 2 Mn at 2.89 Å", "Co2": "9 Co (4 at 2.42, 1 at 2.72 and 4 at 2.83 Å) and 4 Mn at 2.52 Å"}, "lowest_mixture_of_other_formulas": [{"formula": "MnCo2", "space_group": "Cmmm", "share_of_atoms": 0.75, "formation_energy_eV_per_atom": -0.151, "structure_is_from": "our own calculations"}, {"formula": "Co", "share_of_atoms": 0.25}], "energy_above_that_mixture_meV_per_atom": 3}, "measured": ["Measured on Co0.75Mn0.25 (alloy, Fm-3m): saturation moment per atom 0.5 μB (magnetisation)."], "structure": {"cell": {"a": 2.833, "c": 5.775}, "sites": [["Mn", "1a", 0, 0, 0], ["Co", "1b", 0, 0, 0.5], ["Co", "2h", 0.5, 0.5, 0.2647]], "relaxed_in": "r²SCAN", "before_relaxation": {"source": "a calculated one from the Alexandria database", "space_group": "P4/mmm", "cell": {"a": 2.82, "c": 5.839}, "sites": [["Mn", "1a", 0, 0, 0], ["Co", "1b", 0, 0, 0.5], ["Co", "2h", 0.5, 0.5, 0.2576]]}}, "notes_on_the_results": {"notes": ["Another structure of this formula, one from the Materials Project in space group Pm-3m, lies 139 meV per atom above the crystal."]}, "run_times": {"relaxation_and_ground_state": ["The learned potential PET-OMat, first guess at the structure, which DFT may not use (4 atoms): 7 s on 4 vCPUs (Intel Xeon).", "r²SCAN single point, 23 runs (spin-polarised): from 5 s (4 atoms, 192 k-points) to 30 s (8 atoms, 864 k-points) on 4 vCPUs (AMD EPYC), summing to 5.8 min.", "r²SCAN relaxation (4 atoms, 800 k-points, spin-polarised, 6 steps): 16 s on 4 vCPUs (AMD EPYC).", "r²SCAN relaxation, 3 runs (spin-polarised): from 10 s (8 atoms, 392 k-points, 6 steps) to 24 s (4 atoms, 4,536 k-points, 7 steps) on 16 vCPUs (AMD EPYC), summing to 48 s.", "r²SCAN single point with band energies (4 atoms, 4,536 k-points, bands at 369 k-points, spin-polarised): 12 s on 16 vCPUs (AMD EPYC).", "Together these used 41 vCPU-minutes."]}}